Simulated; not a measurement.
{"formula": "AgGa4Al7", "space_group": "P-3m1", "property": "electric field gradients and quadrupole couplings", "method": {"name": "r²SCAN", "program": "dft", "known_error": "In our tests on 74 crystals, 83 quadrupole couplings of various elements lay typically 10% from the measured ones, and within 25% four times in five, though small ones can be far off."}, "notes": ["The gradients are for atoms at rest. Vzz is the tensor's principal value of largest size. A coupling is the size of eQVzz/h, for the isotope's tabulated quadrupole moment Q (Stone, IAEA, INDC(NDS)-0833, 2021). A site's number counts its element's sites in the structure's order."], "caution": "Some of these results are doubtful; see the notes after them.", "structure": {"cell": {"a": 2.884, "c": 27.327}, "sites": [["Ag", "1a", 0, 0, 0], ["Ga", "2d", "1/3", "2/3", 0.1658], ["Ga", "2d", "1/3", "2/3", 0.4158], ["Al", "1b", 0, 0, 0.5], ["Al", "2c", 0, 0, 0.2492], ["Al", "2d", "1/3", "2/3", 0.6682], ["Al", "2d", "1/3", "2/3", 0.9174]], "relaxed_in": "r²SCAN", "starting_structure": "a calculated one from the Alexandria database"}, "values": {"sites": {"Ag": {"Vzz_1e21_V_per_m2": null}, "Ga1": {"Vzz_1e21_V_per_m2": -4.14, "asymmetry": 0.0, "isotope": "69Ga", "quadrupole_coupling_size_MHz": 17.1, "highest_NQR_line_MHz": 8.56}, "Ga2": {"Vzz_1e21_V_per_m2": -3.23, "asymmetry": 0.0, "isotope": "69Ga", "quadrupole_coupling_size_MHz": 13.3, "highest_NQR_line_MHz": 6.67}, "Al1": {"Vzz_1e21_V_per_m2": 0.53, "asymmetry": 0.0, "Vzz_axis": "along c", "isotope": "27Al", "quadrupole_coupling_size_MHz": 1.87, "highest_NQR_line_MHz": 0.56}, "Al2": {"Vzz_1e21_V_per_m2": 0.23, "asymmetry": 0.0, "Vzz_axis": "along c", "isotope": "27Al", "quadrupole_coupling_size_MHz": 0.831, "highest_NQR_line_MHz": 0.249}, "Al3": {"Vzz_1e21_V_per_m2": 0.22, "asymmetry": 0.0, "Vzz_axis": "along c", "isotope": "27Al", "quadrupole_coupling_size_MHz": 0.78, "highest_NQR_line_MHz": 0.234}, "Al4": {"Vzz_1e21_V_per_m2": 0.02}}}, "ground_state": {"method": "r²SCAN", "program": "dft", "energy_above_hull_meV_per_atom": 67, "magnetic_order": "none"}, "notes_on_the_results": {"notes": ["In 10²¹ V/m², Vzz comes out as +0.08 (asymmetry 0.00) at Ag. That isn't given as a value, since it changes much with the k-points.", "At Al3, a coarser mesh of k-points changes the gradient by 10%.", "By Löwdin's projections, Al1's p orbital along the axis of Vzz holds 0.61 electrons, and the two across it 0.65 each on average; Al2's p orbital along the axis of Vzz holds 0.65 electrons, and the two across it 0.67 each on average; Al3's p orbital along the axis of Vzz holds 0.64 electrons, and the two across it 0.67 each on average. These counts move charge from anions to cations, so they compare only between sites with like neighbours, and to about 0.03 electron. In our tests an imbalance of under 0.2 electron followed the gradient poorly.", "At Ga1 and Ga2, a coarser mesh of k-points may change the gradient by up to a quarter, or by 0.04 × 10²¹ V/m² where it is small.", "At Al4 the asymmetry comes out as 0.00, with Vzz along c, and 27Al's coupling and highest NQR line as 0.071 and 0.021 MHz. Only Vzz is given as a value, and it shows only that the gradient is near zero, since in a metal so small a one may be mostly the k-mesh's noise."]}, "run_times": {"this_property": ["r²SCAN single point with electric field gradients (12 atoms, 1,152 k-points): 22 s on 16 vCPUs (Intel Xeon).", "r²SCAN single point with electric field gradients (12 atoms, 576 k-points): 41 s on 4 vCPUs (Intel Xeon).", "r²SCAN single point (12 atoms, 576 k-points): 38 s on 4 vCPUs (Intel Xeon).", "Together these used 11 vCPU-minutes."]}}